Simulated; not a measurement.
{"property": "core-level binding energies and their shifts (XPS)", "surface": "bare Al(111)", "species": "O2 (oxygen), after a reaction on the surface. It is split into 2 × O (bonded to the surface's Al). Within the adsorbate 1 O–O bond opened.", "structure_from": "r²SCAN+rVV10 in our DFT code relaxed it, after a search with a learned potential. That search was for the whole adsorbate and met this product on the way, so other products may lie lower, and the barrier to it wasn't calculated. In that functional it lies at -9.46 eV from the clean slab and the free adsorbate.", "series": ["Core levels of the products of the adsorption of light diatomic gases on bare Al(111), changing the molecule", "Core levels of the products of the adsorption of oxidants on bare Al(111), changing the oxidant", "Core levels of the products of the adsorption of O2 on the close-packed faces of bare metals, changing the metal"], "slab": "The slab was cut from the bulk crystal, with 4 atomic layers. The lowest 2 are held at the bulk's places. Here its cell has 64 Al and 2 O in all, on 1.10 nm², which makes 0.91 of the added species per nm².", "definition": "A binding energy is the energy that takes one electron out of that atom's core shell, with the other electrons relaxed and the nuclei held, as in the main line of an X-ray photoelectron spectrum (XPS). It counts from the Fermi level. For a shift from a gas, the clean face's work function is added. A shift is this line less the other, so that a positive one is a higher binding energy. Its initial-state part is the change in the depth of the shell's Kohn–Sham level without a hole, and its final-state part is the rest, which is negative where the hole is better screened. Satellites, multiplets and vibrations are left out.", "method": "Plane-wave PAW DFT in VASP 6.6.1, in r²SCAN, RPBE and PBEsol, all on that one structure, with a cutoff of 450 eV, real-space projectors, Gaussian smearing of 0.15 eV, a Γ-centred 3×3 mesh, and the Coulomb kernel cut off across the vacuum. The PAW files are Al_GW and O. Each energy is the difference of two self-consistent total energies, with and without the hole (ΔSCF). The hole is spherical and has no spin, and the rest of the core is frozen. The runs have no spin. The electron goes to the Fermi level. Our own classical correction, for a charge and its mirror image with the calculated dipole, takes out the repulsion of the hole's periodic images. Charges are Bader's, from critic2, and count the hole's own. They're only a rough guide to a shift, since a hole makes its atom's basin swell, and the border between two atoms of one element moves easily. So a species' gain of Bader electrons overstates what the hole draws from the slab, most of all where its atom is bonded to the surface. A bond here is a distance within about 0.4 Å of the sum of two covalent radii.", "scale": "The calculation gives only differences, so each functional is made to match one measured line of each element, which no shift depends on: O 1s at 539.9 eV in H2O gas (as given by Ozaki et al., 2016); Al 2p3/2 at 72.7 eV from the Fermi level in aluminium (as given by Preobrajenski et al., 2021).", "known_errors": "Our lab check was on faces of metals, clean and with atoms or small molecules. r²SCAN missed 19 measured shifts of the substrate's own top atoms by 0.07 eV on average, or 20% of their mean size (RPBE by 0.06 eV and PBEsol by 0.06 eV), and by 0.1 at most, and had the right sign in 15 of the 15 of 0.2 eV or more. It missed 34 binding energies by 0.20 eV on average, or 0.05% (RPBE by 0.26 eV and PBEsol by 0.27 eV), and by 0.7 at most. In a change of those from one species or surface to another it missed by 0.29 eV, or 23% of the changes' mean size. That met our own marks. It had no case like this one, with such a species on this sort of substrate, so these values' errors may be larger. On the molecules by which we chose the PAW files, r²SCAN's shifts differed on average from those of all-electron PySCF, whose whole core relaxes, by 0.03 eV for O (2%; 8 molecules; 0.05 eV in the final-state part alone) and 0.15 eV for Al (6%; 6 molecules; 0.09 eV in the final-state part alone). In tests on Al, Cu or Ru, a line moved by 0.02 eV on average and 0.07 at most with the holes twice as far apart, at the same coverage (6 holes, in PBEsol); by 0.01 eV on average and 0.02 at most with a finer k-mesh (6 holes, in PBEsol); by 0.04 eV on average and 0.14 at most with a cutoff of 600 eV and exact projectors (6 holes, in r²SCAN). At the top of a tall species the holes' distance moved one by 0.11 eV. No thicker slab of a metal was tested. No shift of a surface species from a free molecule was checked against measurements, and such a one also has the error of the face's vacuum level. The lines are for this coverage, and include the field of the species in the other cells. In three PBEsol tests outside metals, a quarter of the coverage moved a line by 0.14 to 0.37 eV, or 14 to 27% of the species' change to the vacuum level. A line also depends on its structure: bonds 0.02 Å shorter moved one molecule's Hf 4f by 0.22 eV.", "substrate": {"about": "Its own lines are of a hole in a supercell of 64 atoms of the bulk crystal, at the slab's calculated lattice. The scales' crystals have lattices of their own, so even a pure metal's line can differ a little from the one that sets its scale.", "binding_energy_eV": {"Al 2p3/2": {"r²SCAN": 72.65, "RPBE": 72.64, "PBEsol": 72.64}}, "clean_face's_work_function_eV": {"r²SCAN": 4.07, "RPBE": 3.97, "PBEsol": 4.1}, "work_function_with_the_species_in_r²SCAN_eV": 4.04}, "lines": [{"line": "O 1s", "atom": "O1", "which_is": "O, bonded to 3 Al of the surface", "atoms_like_it_with_itself": 2, "bond_lengths_ang": {"surface Al": [1.82, 1.84, 1.84]}, "height_over_the_clean_face's_outermost_heavy_atom_ang": 0.8, "binding_energy_eV": {"r²SCAN": 531.0, "RPBE": 530.92, "PBEsol": 531.13}, "shifts": [{"from": "free H2O's O bonded to 2 H", "eV": {"r²SCAN": -4.83, "RPBE": -5.01, "PBEsol": -4.67}, "initial-state_part_in_r²SCAN_eV": 0.28, "final-state_part_in_r²SCAN_eV": -5.11}], "in_r²SCAN": {"bader_charge_without_and_with_the_hole_e": [-1.76, -1.07], "species'_gain_of_bader_electrons_with_the_hole": 0.33, "correction_for_the_hole's_images_already_included_eV": 0.0}}, {"line": "Al 2p3/2", "atom": "Al2", "which_is": "surface Al bonded to 8 Al, and to 2 O of the species", "atoms_like_it_with_itself": 1, "bond_lengths_ang": {"Al": "2.77 to 3.00", "species O": [1.82, 1.82]}, "height_over_the_clean_face's_outermost_heavy_atom_ang": 0.2, "binding_energy_eV": {"r²SCAN": 73.61, "RPBE": 73.58, "PBEsol": 73.55}, "shifts": [{"from": "the substrate's own line", "eV": {"r²SCAN": 0.96, "RPBE": 0.94, "PBEsol": 0.91}, "initial-state_part_in_r²SCAN_eV": 0.54, "final-state_part_in_r²SCAN_eV": 0.42}], "in_r²SCAN": {"bader_charge_without_and_with_the_hole_e": [1.35, 0.51], "correction_for_the_hole's_images_already_included_eV": 0.0}}, {"line": "Al 2p3/2", "atom": "Al3", "which_is": "surface Al bonded to 9 Al, and to O of the species", "atoms_like_it_with_itself": 4, "bond_lengths_ang": {"Al": "2.75 to 3.00", "species O": [1.84]}, "height_over_the_clean_face's_outermost_heavy_atom_ang": 0.0, "binding_energy_eV": {"r²SCAN": 73.06, "RPBE": 73.07, "PBEsol": 73.07}, "shifts": [{"from": "the substrate's own line", "eV": {"r²SCAN": 0.41, "RPBE": 0.42, "PBEsol": 0.43}, "initial-state_part_in_r²SCAN_eV": 0.31, "final-state_part_in_r²SCAN_eV": 0.1}], "in_r²SCAN": {"bader_charge_without_and_with_the_hole_e": [0.64, -0.62], "range_of_the_like_atoms'_initial-state_shifts_from_this_one_eV": [0.0, 0.1], "correction_for_the_hole's_images_already_included_eV": 0.0}}], "agreement_of_the_functionals": {"shifts_whose_sign_they_agree_on": 3, "shifts_whose_sign_they_disagree_on": 0, "their_mean_span": "0.13 eV, or 7% of the shifts' mean size"}, "clean_face's_top_atoms'_binding_energies_in_r²SCAN_eV": ["Al bonded to 9 Al, 0.0 Å deep: 72.58", "Al bonded to 12 Al, 2.3 Å deep: 72.63"], "structure": {"about": "In Å, with z along the outward normal. The atoms with lines are numbered, and the rest of the species and the slab's nearest atoms follow.", "cell_ang": [[11.281, 0.0, 0.0], [-5.641, 9.77, 0.0], [0.0, 0.0, 18.0]], "atoms": ["O1 0.00 0.00 0.00", "Al2 1.54 0.75 -0.61", "Al3 -0.02 3.31 -0.78", "O 1.42 2.46 0.00", "Al 2.89 3.29 -0.74", "Al 0.02 -1.68 -0.74", "Al -1.45 0.83 -0.78", "Al -1.40 5.69 -0.76", "Al 2.88 -1.67 -0.79", "Al 4.31 0.81 -0.79", "Al -2.80 3.26 -0.73", "Al -1.43 4.09 -3.10", "Al 1.41 5.74 -0.87", "Al -0.02 1.65 -3.09", "Al 1.40 4.08 -3.11", "Al 2.84 1.62 -3.08", "Al 1.44 -0.80 -3.08", "Al 2.80 8.14 -0.87", "Al 4.23 8.98 -3.11"]}, "run_times": ["the ground state of a slab in VASP, in PBEsol and then RPBE and then r²SCAN (66 atoms): 385 s on 16 vCPUs (AMD EPYC).", "a core hole of a slab in VASP, in PBEsol and then RPBE and then r²SCAN, 3 runs (66 atoms): 279 to 415 s each on 16 vCPUs (AMD EPYC, Intel Xeon)."]}